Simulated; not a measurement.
{"material": "amorphous Al₄₇Si₃₅Ti₁₁Ba₇ oxide", "nominal_atomic_percent": {"Al": 17.44, "Ba": 2.6, "O": 62.89, "Si": 12.99, "Ti": 4.08}, "how_its_cells_were_made": "The learned potential PET-MAD-S 1.6 cooled 6 melts of about 100 atoms (starting temperature 4000 to 4200 K) at 88 to 92 K/ps, with its pressure corrected to DFT's, to 45% of their starting temperature, and then to 300 K in a few ps. VASP, in r²SCAN+rVV10 without spin, then relaxed each glass's atoms and volume at 0 K. Springs kept the hot anions from pairing. So fast a quench leaves more disorder than a real glass has, and the composition may really crystallise or unmix.", "cell": "Number 6 of 6. One cell's values scatter about the glass's.", "atoms_in_the_cell": {"Al": 16, "Ba": 3, "O": 61, "Si": 13, "Ti": 4}, "structure": {"method": "A learned potential's quench, last relaxed in r²SCAN+rVV10 by our DFT code.", "cubic_cell_side_angstrom": 10.879, "positions_angstrom": {"Al": [[8.95, 1.57, 1.97], [2.2, 9.64, 6.51], [6.87, 9.44, 8.69], [6.03, 2.59, 5.87], [7.35, 3.83, 2.99], [7.64, 1.53, 10.03], [5.16, 8.75, 1.52], [10.0, 5.25, 6.98], [4.5, 0.37, 7.78], [2.64, 4.04, 1.13], [4.71, 4.09, 3.38], [7.84, 6.84, 8.38], [8.86, 3.84, 9.28], [1.98, 0.8, 8.96], [2.18, 6.34, 9.95], [7.24, 8.75, 5.54]], "Ba": [[10.61, 4.97, 2.8], [2.48, 2.88, 6.11], [0.19, 9.42, 3.61]], "O": [[6.92, 5.88, 5.9], [8.37, 7.66, 4.75], [2.85, 9.25, 4.97], [9.12, 7.2, 9.56], [4.48, 10.78, 3.71], [4.03, 8.28, 2.89], [0.78, 2.96, 4.17], [7.58, 8.41, 7.34], [0.49, 9.8, 6.24], [10.83, 9.24, 0.65], [5.84, 5.12, 10.07], [1.85, 5.13, 8.82], [7.47, 0.97, 2.67], [9.48, 5.33, 5.33], [1.85, 2.57, 8.99], [3.4, 4.97, 2.44], [10.62, 6.83, 7.44], [8.82, 2.15, 8.65], [3.94, 3.46, 0.12], [9.13, 0.1, 6.86], [1.97, 5.64, 0.64], [5.0, 1.33, 6.48], [7.64, 2.21, 6.33], [4.67, 6.5, 6.96], [7.13, 0.44, 8.5], [3.84, 1.01, 1.36], [8.5, 5.15, 8.08], [0.96, 7.68, 9.71], [10.21, 9.27, 8.56], [6.36, 9.32, 2.57], [8.77, 3.26, 2.21], [1.4, 2.94, 1.65], [3.86, 2.54, 3.56], [0.38, 0.71, 8.22], [4.95, 9.86, 0.18], [1.89, 10.3, 10.08], [7.85, 5.46, 3.36], [10.51, 1.09, 2.56], [10.49, 4.03, 9.87], [0.17, 3.91, 7.33], [6.29, 7.44, 9.17], [6.0, 1.5, 10.82], [4.58, 5.37, 4.59], [7.59, 3.31, 10.38], [3.95, 0.87, 9.44], [2.44, 8.19, 0.8], [5.3, 7.14, 0.87], [2.77, 0.2, 7.35], [5.18, 9.61, 8.08], [8.79, 9.71, 2.2], [7.75, 10.18, 4.68], [5.46, 8.74, 5.26], [8.86, 0.84, 0.29], [6.25, 3.31, 4.26], [1.42, 7.02, 3.13], [5.23, 3.95, 6.69], [2.03, 0.76, 3.22], [3.85, 6.93, 9.6], [2.67, 8.34, 7.59], [7.71, 9.46, 10.25], [5.91, 4.01, 1.93]], "Si": [[5.35, 6.62, 10.26], [8.19, 1.25, 7.44], [10.43, 7.68, 8.76], [8.13, 6.08, 4.81], [4.64, 0.55, 0.02], [4.3, 9.23, 4.25], [1.36, 8.99, 10.78], [0.86, 3.84, 8.83], [7.49, 10.3, 3.11], [5.35, 5.39, 5.99], [3.63, 1.06, 2.97], [10.52, 10.44, 7.46], [0.95, 1.99, 2.91]], "Ti": [[4.29, 7.89, 7.95], [9.08, 9.85, 0.41], [5.71, 3.56, 0.17], [2.8, 6.83, 2.17]]}}, "density": {"method": "The volume that VASP's r²SCAN+rVV10 gave after the learned potential's quench.", "known_error": "It was 4% from the measured density (root mean square) in 45 oxide glasses and dense films.", "g_per_cm3": 3.06}, "thermal_conductivity": {"method": "Calculated by the harmonic theory of Allen and Feldman, in r²SCAN+rVV10 without spin, by our plane-wave PAW DFT code. That relaxed the cell's atoms again at its volume, to 0.003 eV/Å, and found its force constants by perturbation theory, at 500 eV and Γ. They were interpolated to 4×4×4 wavevectors, with the long-ranged forces of the Born charges. A mode's diffusivity sums its couplings to the others by the heat flux, and we gave that sum's delta function a Gaussian's standard deviation of 1.5 meV, which is four spacings of the lower half of the modes. The modes have Bose–Einstein statistics, and the structure is frozen at every temperature. Anharmonicity, the long free paths of sound waves, any electrons' heat and a film's interfaces are left out.", "known_error": "It usually reads low, and it failed its check on films. For about 55 bulk oxide glasses at room temperature, it gave a median 0.8 of the measured value, and 0.65 to 1.1 for eight in ten. About a quarter of those were measured as diffusivities, which we multiplied by our own heat capacities. For 19 oxide and nitride films the median was 0.8 too, but that range was 0.5 to 1.6, and it predicted the changes between one laboratory's films no better than assuming none. In–Zn and In–Ga–Zn oxides read 0.45 to 0.75, and no oxide of Hf or Zr could be checked. Other temperatures are nearly unchecked, and the cold values can be much lower still, as Si₃N₄'s was at 100 K.", "at_300_k_w_per_m_k": 0.883, "along_x_y_and_z_at_300_k_w_per_m_k": [0.935, 0.942, 0.771], "by_temperature_w_per_m_k": {"100 K": 0.415, "150 K": 0.593, "200 K": 0.72, "250 K": 0.814, "300 K": 0.883, "400 K": 0.975, "500 K": 1.03, "600 K": 1.07}}, "dielectric_response": {"method": "Perturbation theory in r²SCAN+rVV10 by our DFT code, on a shifted 2×2×2 mesh, with the ions' part from the harmonic modes at Γ. One soft mode can dominate that part in a cell.", "known_error": "These weren't themselves checked against measurements. In 356 oxide cells both constants were a median 2% above those of a method in VASP, whose static constant erred by about 25% against measured oxides. That one was 1.6 to 1.8 times too high for five of nine films with much La or Zr, and only 0.4 to 0.6 of the four highest measured constants, those of Nb₂O₅, SrTa₂O₆, LaLuO₃ and a bismuth borate.", "electronic_dielectric_constant": 2.73, "static_dielectric_constant": 7.55, "mean_born_charges_e": {"Al": 2.78, "Ba": 2.67, "O": -1.79, "Si": 3.2, "Ti": 3.81}}, "run_times": ["r²SCAN+rVV10 relaxation, perturbation theory with a field and Allen–Feldman sums in our DFT code (97 atoms): 405 s on 16 vCPUs (AMD EPYC)."]}